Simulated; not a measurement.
{"formula": "ScHf2InC", "space_group": "P4/mmm", "property": "orbital make-up of the electronic states", "method": {"name": "r²SCAN, with Löwdin's projections of the states", "program": "our DFT code", "known_error": "In our tests on 61 crystals, our DFT code and VASP agreed within 0.05 eV on a centre and 1 point on a share nine times in ten, but another choice of orbitals often changes a share by 10 to 60% of itself, and typically moves a centre by 0.1 eV, or by 0.3 for an early metal's d and 0.7 for a metal's p."}, "notes": ["Our DFT code projects the states on free atoms' orbitals, made orthogonal by Löwdin's method, and our own script averages over energy, so counts and shares are approximate.", "A shell's centre is the mean energy of the middle 80% of its filled states, over all its element's atoms, and its marks are the means around their 10% and 90% points. Its count includes its share of the bonds, so a formally empty shell has one too.", "Energies are from the Fermi level, and states are counted down to −17 eV. A shell may have gaps between its marks, so its centre is a mean and needn't be a level. Weight in a distant band can pull a mark far out, and the centre too.", "Densities of states are of both spins, and are converged to about 5%, except beside narrow peaks and in dips. Those at the Fermi level are averaged over about 0.1 eV, so beside a steep edge they take in its tail.", "The rest of the states lies in shells that aren't named, such as most elements' outer s, or in no orbital, as between the atoms. Most metals' empty p shells aren't projected on, so their neighbours' counts and shares take in part of that weight.", "The d shell of Sc is wide enough to take in part of the neighbours' states, so its weight in the filled states and at the Fermi level can be too high.", "These states are calculated without spin–orbit coupling, which would split Hf 5d and In 5p."], "values": {"filled_shells": {"Sc 3d": {"electrons_per_atom": 1.8, "centre_eV": -2.37, "lower_mark_eV": -6.7, "upper_mark_eV": -0.4}, "Hf 5d": {"electrons_per_atom": 3.0, "centre_eV": -2.69, "lower_mark_eV": null, "upper_mark_eV": -0.4}, "In 5s": {"electrons_per_atom": 1.1, "centre_eV": -6.62, "lower_mark_eV": -7.5, "upper_mark_eV": -4.3}, "In 5p": {"electrons_per_atom": 2.6, "centre_eV": -2.57, "lower_mark_eV": -5.0, "upper_mark_eV": -1.7}, "C 2p": {"electrons_per_atom": 3.4, "centre_eV": -3.64, "lower_mark_eV": -5.4, "upper_mark_eV": -2.2}}, "states_at_the_fermi_level_per_eV_per_atom": 0.43, "mean_states_per_eV_per_atom_in_ranges_from_the_fermi_level": {"−1.5 to 0 eV": 0.28, "−0.3 to 0 eV": 0.43, "0 to 0.3 eV": 0.45, "0 to 1.5 eV": 0.85}, "shares_at_the_fermi_level_percent": {"Hf 5d": 67, "Sc 3d": 25, "C 2p": 3, "In 5p": 1, "the rest": 4}, "states_at_the_fermi_level_per_eV_per_atom_of_its_element": {"Sc 3d": 0.54, "Hf 5d": 0.72, "In 5s": 0.002, "In 5p": 0.018, "C 2p": 0.057}}, "structure": {"cell": {"a": 4.5, "c": 4.521}, "sites": [["Sc", "1a", 0, 0, 0], ["Hf", "2e", 0, 0.5, 0.5], ["In", "1c", 0.5, 0.5, 0], ["C", "1b", 0, 0, 0.5]], "relaxed_in": "r²SCAN", "starting_structure": "a calculated one from the Alexandria database"}, "ground_state": {"method": "r²SCAN", "program": "our DFT code", "energy_above_hull_meV_per_atom": 62, "magnetic_order": "none"}, "notes_on_the_results": {"notes": ["Part of Hf 5d lies far down, among the s bands, which pull its lower mark down to −7.2 eV, so that isn't given as a value.", "Within 1.5 eV of the Fermi level the density of states, per eV and atom and averaged over about 0.1 eV, is highest (1.69) at +1.15 eV. It stays above half of that from +0.88 to +1.43 eV. Within 1.5 eV of the Fermi level it is lowest (0.081) at −1.30 eV."]}, "run_times": {"this_property": ["Our DFT code, r²SCAN single point with density of states (5 atoms, 8×8×8 k-mesh, 15×15×15 k-mesh for the density of states): 33 s on 4 vCPUs (AMD EPYC)."]}}